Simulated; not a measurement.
{"formula": "Sr6PN2Cl3", "space_group": "C2/m", "property": "effective masses", "method": {"name": "r²SCAN+rVV10 without spin–orbit coupling or phonons, as the bare bands' conductivity masses, averaged over each edge's carriers at 300 K", "program": "The DFT code and BoltzTraP2 26.3.1", "known_error": "We have no test on bands as narrow as its holes', whose masses depend strongly on the functional, and whose real carriers often hop as small polarons, while in our tests the electrons' masses of 12 semiconductors were 8% off HSE06's."}, "notes": ["A carrier's mass is the harmonic mean over directions.", "The distance to the next band is the least at one k-point, among the states within 0.1 eV of the edge.", "Coordinates of k are in the reciprocal axes of the conventional cell.", "The remaining notes are on the crystal's structure and ground state.", "The gap in r²SCAN+rVV10 is typically 20 to 30% too narrow, by our tests."], "structure": {"cell": {"a": 7.006, "b": 12.133, "c": 7.427, "beta": 108.49}, "sites": [["Sr", "4i", 0.2971, 0, 0.8004], ["Sr", "8j", 0.2491, 0.1822, 0.1989], ["P", "2a", 0, 0, 0], ["N", "4g", 0, 0.3331, 0], ["Cl", "2d", 0, 0.5, 0.5], ["Cl", "4h", 0, 0.1633, 0.5]], "relaxed_in": "r²SCAN+rVV10", "starting_structure": "a calculated one from the Alexandria database"}, "values": {"electron_mass_mₑ": 0.58, "electron_masses_by_direction_mₑ": {"at 13° from c": 0.55, "at 13° from the normal to the bc plane": 0.57, "along b": 0.62}, "electron_density_of_states_mass_mₑ": 1.4, "effective_density_of_conduction_states_at_300_K_per_cm3": 4e+19, "conduction_bottom_at": "zone-boundary point k = (0.5, 0.5, −0.5)", "distance_to_the_next_conduction_band_eV": 0.4, "hole_mass_mₑ": 8.5, "hole_masses_by_direction_mₑ": {"at 9° from a": 6.0, "along b": 6.4, "at 9° from the normal to the ab plane": 37}, "hole_density_of_states_mass_mₑ": 10, "effective_density_of_valence_states_at_300_K_per_cm3": 8.5e+20, "valence_top_at": "zone-boundary point k = (0, 1, 0)", "distance_to_the_next_valence_band_eV": 0.0}, "ground_state": {"method": "r²SCAN+rVV10", "program": "dft", "energy_above_hull_meV_per_atom": 36, "magnetic_order": "none"}, "notes_on_the_results": {"notes": ["The conduction band comes within 0.02 eV of its bottom at the zone-boundary point k = (0, 1, 0) too."]}, "run_times": {"this_property": ["r²SCAN+rVV10 single point with band energies, 5 runs (12 atoms, 32 k-points): from 18 s (bands at 286 k-points) to 21 s (bands at 320 k-points) on 16 vCPUs, summing to 1.7 min.", "r²SCAN+rVV10 single point with band energies (12 atoms, 32 k-points, bands at 26 k-points): 15 s on 4 vCPUs (Intel Xeon).", "BoltzTraP2, band interpolation and Boltzmann transport (12 atoms, 8 bands, 601 irreducible k-points): 34 s on 4 vCPUs (AMD EPYC).", "Together these used 30 vCPU-minutes."]}}